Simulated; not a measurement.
{"formula": "InAl3As4", "space_group": "P-43m", "property": "a dopant's or impurity's charge states, levels and formation energy", "of": {"defect": "Hf on Al's site"}, "series": ["Guests on Al's site in InAl3As4 (P-43m)", "Hf on Al's site in different crystals"], "results": {"r²SCAN": {"method": {"name": "r²SCAN supercell at one k-point, searched from several starting structures in PBEsol, corrected for its size, and set against HSE06's band edges, with the energies of the states that are stable or nearly so from a larger supercell of 96 atoms", "program": "VASP 6.6.1 for the supercells and the alignment of the band edges, and our DFT code for the host's permittivities, gap in HSE06 and competing phases, with our own scripts for the search, the relaxations and the size correction", "known_error": "As it's run here, against 33 measured levels of 4d and 5d metals on a site (21 in Si or Ge), this method was 0.18 eV off on average, or 14% of the gap (35% at worst), and mostly too high, where guessing mid-gap is 26% off. Any that it didn't find in the gap (5) count as at its edge. That passed our mark. As it's run here, 16 levels of single donors were 0.12 eV from measured ones on average, or 39% of their mean depth. It gave no value for 4 more, which may be the harder ones. The tests of the method as it's run here weren't blind: the calculation, and our rules for which values count, were refined after results on those cases had been seen, though nothing was fitted to them. With earlier builds and no larger supercell, a blind test missed our pass mark on 20 donors, whose depths were 0.15 eV from measured ones on average (75% of the mean depth). Formation energies were checked only for 8 interstitial 3d metals in Si, and were 0.43 eV (16%) from measured ones on average, and mostly too low.", "formation_energies": "They are VASP's, all raised by 0.01 eV, which is our DFT code's difference from it on single points at a charge of +1, each with its own elements. That is because VASP's PAW files here are lighter."}, "values": {"host_band_gap_in_HSE06_eV": 2.15, "stable_charges": [1, 0], "further_charges_may_be_stable": true, "transition_levels": [{"charges": "+1/0", "rests_on": "the carrier's orbital in the distorted cell without it, which avoids self-interaction", "above_valence_band_eV": 1.61, "below_conduction_band_eV": 0.54, "kind": "electron localised at the defect"}], "formation_energy_with_fermi_level_at_valence_band_top_eV": {"+1": 0.7, "0": 2.31, "-1": 4.66, "-2": 7.1}, "formation_energy_with_fermi_level_in_mid_gap_eV": 1.78, "growth_for_these_energies": {"favours_the_defect": "most", "chemical_potentials_from_elements_at_0_K_eV": {"Hf": -1.52, "Al": -0.47}, "in_equilibrium_with": ["the phases into which the crystal would decompose, in its place", "solid AlAs from the Materials Project", "solid HfAs from the Materials Project"]}, "unpaired_electrons": {"+1": 0, "0": 1}, "capture_of_a_carrier": {"charge_before": 0, "captures": "hole", "zero_phonon_line_eV": 1.61, "relaxation_energy_eV": 0.11, "mean_phonon_energy_meV": null, "huang_rhys_factor": null, "classical_barrier_to_nonradiative_capture_eV": null, "emission_peak_if_radiative_eV": 1.5, "emission_width_at_300_K_eV": 0.18}}, "bader_charges": {"method": "Bader's partition of r²SCAN's density in our DFT code, on VASP's structures and spins, in units of e. They are usually much smaller than formal charges.", "by_the_cell's_charge": {"+1": {"guest": 1.86, "atom_that_it_replaces": 2.09, "nearest_neighbours": [{"element": "As", "count": 4, "mean_charge": -1.61, "in_the_perfect_crystal": -1.78}]}}}, "second_code": {"method": "Our DFT code repeated the stable states in r²SCAN as single points on VASP's structures and spins, with its own PAW files and its own energies of the elements. It then searched each for a lower electronic state, with the spin free and the atoms held. The structures, the band edges, any change in a larger supercell and any hydrogen-like estimate are taken from the first calculation, so those aren't checked. For a localised carrier only the closed shell at its structure was repeated, since its energy is taken from that.", "levels_above_valence_band": {"(+1/0)": {"VASP_eV": 1.61, "dft_eV": 1.61, "difference_as_percent_of_the_gap": -0.1}}, "formation_energy_from_the_elements_in_mid_gap": {"VASP_eV": 0.71, "dft_eV": 0.73, "difference_as_percent": 2.0}, "search_by_charge": {"+1": "It found no state more than 0.05 eV lower."}}}, "HSE06": {"method": {"name": "HSE06 supercell at one k-point, with the atoms relaxed from where r²SCAN left them after a search in PBEsol, and corrected for its size, with r²SCAN's changes of energy in a larger supercell of 96 atoms", "program": "Our DFT code, after the semilocal runs in VASP 6.6.1, with our own scripts for the search, the relaxations and the size correction", "known_error": "As it's run here, against 33 measured levels of 4d and 5d metals on a site (21 in Si or Ge), this method was 0.12 eV off on average, or 10% of the gap (32% at worst), and mostly too high, where guessing mid-gap is 26% off. Any that it didn't find in the gap (6) count as at its edge. That passed our mark. As it's run here, 19 levels of single donors were 0.10 eV from measured ones on average, or 32% of their mean depth. It gave no value for 1 more, which may be the harder ones. The tests of the method as it's run here weren't blind: the calculation, and our rules for which values count, were refined after results on those cases had been seen, though nothing was fitted to them. With an earlier build of VASP, no larger supercell and the atoms held, a blind test missed our pass mark on 20 donors, whose depths were 0.13 eV from measured ones on average (59% of the mean depth)."}, "values": {"host_band_gap_eV": 2.15, "stable_charges": [1, 0], "further_charges_may_be_stable": true, "transition_levels": [{"charges": "+1/0", "above_valence_band_eV": 1.64, "below_conduction_band_eV": 0.51}], "capture_of_a_carrier": {"charge_before": 0, "captures": "hole", "zero_phonon_line_eV": 1.64, "relaxation_energy_eV": 0.12, "mean_phonon_energy_meV": null, "huang_rhys_factor": null, "classical_barrier_to_nonradiative_capture_eV": null, "emission_peak_if_radiative_eV": 1.52, "emission_width_at_300_K_eV": 0.19}}}, "DD-RSH-CAM": {"method": {"name": "DD-RSH-CAM supercell at one k-point, with the atoms relaxed from where r²SCAN left them after a search in PBEsol, and corrected for its size, with r²SCAN's changes of energy in a larger supercell of 96 atoms", "program": "Our DFT code, after the semilocal runs in VASP 6.6.1, with our own scripts for the search, the relaxations and the size correction", "known_error": "As it's run here, against 31 measured levels of 4d and 5d metals on a site (21 in Si or Ge), this method was 0.17 eV off on average, or 13% of the gap (32% at worst), and mostly too high, where guessing mid-gap is 25% off. Any that it didn't find in the gap (6) count as at its edge. That passed our mark. It gave no value for 2 more. As it's run here, 20 levels of single donors were 0.15 eV from measured ones on average, or 50% of their mean depth, and mostly too deep. The tests of the method as it's run here weren't blind: the calculation, and our rules for which values count, were refined after results on those cases had been seen, though nothing was fitted to them. With an earlier build of VASP, no larger supercell and the atoms held, a blind test missed our pass mark on 17 donors, whose depths were 0.19 eV from measured ones on average (79% of the mean depth)."}, "values": {"host_band_gap_eV": 2.26, "stable_charges": [1, 0], "further_charges_may_be_stable": true, "transition_levels": [{"charges": "+1/0", "above_valence_band_eV": 1.68, "below_conduction_band_eV": 0.58}], "capture_of_a_carrier": {"charge_before": 0, "captures": "hole", "zero_phonon_line_eV": 1.68, "relaxation_energy_eV": 0.12, "mean_phonon_energy_meV": null, "huang_rhys_factor": null, "classical_barrier_to_nonradiative_capture_eV": null, "emission_peak_if_radiative_eV": 1.56, "emission_width_at_300_K_eV": 0.18}}}}, "agreement": "The functionals r²SCAN, HSE06 and DD-RSH-CAM agree that this defect can turn positive (a donor level), and that it is stable at a charge of +1 and 0. A level counts here however deep it is, and needn't dope the crystal. Further charges may be stable in each. The one level that can be compared is (+1/0): r²SCAN, HSE06 and DD-RSH-CAM put it 75%, 76% and 74% of the way up their gaps, and differ by 2% of the gap. These results aren't independent: the hybrids start from r²SCAN's structures and spins, or from each other's, and try no other charge, and r²SCAN takes HSE06's band edges.", "formation_energy_from_the_elements_in_mid_gap": {"about": "The guest comes from its element at 0 K, and any atom that it replaces returns to its own, so no compound limits their chemical potentials. The Fermi level is in the middle of HSE06's gap, and each method has its own lowest charge there. The elements have r²SCAN's structures and magnetic orders in each method, but for weak moments and moves worth under 0.05 eV, and any change that r²SCAN found in a larger supercell is added in each. Unless it's noted otherwise, the r²SCAN and rev-vdW-DF2 values are VASP's, shifted by our DFT code's difference from it on single points in r²SCAN. The HSE06 value comes from the same code and supercells as its levels, with no dispersion forces. The rev-vdW-DF2 value comes from single points in VASP on r²SCAN's structures and spins, at each charge within 0.5 eV of the lowest in r²SCAN. HSE06's and rev-vdW-DF2's formation energies haven't been checked against measurements. HSE06's value rests on elemental Hf, and a hybrid is poorly suited to a metal with partly filled d bands.", "r²SCAN": {"program": "VASP, shifted towards our DFT code", "charge": 1, "energy_eV": 0.73}, "HSE06": {"program": "our DFT code", "charge": 1, "energy_eV": 0.84, "by_charge_with_fermi_level_at_valence_band_top_eV": {"+1": -0.24, "0": 1.4}}, "rev-vdW-DF2": {"program": "VASP, shifted towards our DFT code", "charge": 1, "energy_eV": 1.02}, "agreement": {"on_the_sign": "they agree", "spread_eV": 0.29, "spread_as_percent_of_the_mean_size": 34}}, "explaining_quantities": {"about": "These are for the first supercell, and the charges that came out stable, except those whose energy is only an estimate. Each functional relaxes from the last one's structure, and stops once it's predicted to gain under 8 meV more (16 in r²SCAN, after its first step), so distances may be a few hundredths of an Å off its own minimum, or still the last one's. One k-point can split bonds that should be equal, by as much as 6% for a soft centre in a narrow gap, and so a splitting of that size doesn't show a real distortion. A guest's move off its site may be false too. Orbitals are Kohn–Sham ones at the supercell's one k-point, which misses the band edges, and count from that functional's own valence-band top with no correction for the cell's charge, so they aren't transition levels. The nearest atoms needn't all be bonded.", "host_band_edges_on_r²SCAN's_structure_with_the_mean_potentials_aligned": {"r²SCAN": {"valence_band_top_eV": 0.0, "conduction_band_bottom_eV": 1.87}, "HSE06": {"valence_band_top_eV": -0.21, "conduction_band_bottom_eV": 1.94}}, "host_static_permittivity_in_r²SCAN_principal_values": [11.2, 11.2, 11.2], "r²SCAN": {"moments_and_shares": "within VASP's atomic spheres", "nearest_atoms_of_the_replaced_atom_Å": {"As": [2.47, 2.47, 2.47, 2.47]}, "by_charge": {"+1": {"no_atom_moved_in_this_functional": true, "nearest_atoms_Å": {"As": [2.57, 2.57, 2.57, 2.57]}, "guest_off_its_site_Å": 0.02, "largest_move_of_a_host_atom_Å": 0.12, "the_cell's_moment_μB": 0, "highest_filled_orbital": {"eV": -0.55, "percent_on_the_guest": 2}, "lowest_empty_orbital": {"eV": 1.68, "percent_on_the_guest": 74}}, "0": {"nearest_atoms_Å": {"As": [2.59, 2.6, 2.61, 2.61]}, "guest_off_its_site_Å": 0.01, "largest_move_of_a_host_atom_Å": 0.14, "percent_of_the_trapped_carrier_on_the_guest": 78}}}, "HSE06": {"moments_and_shares": "Hirshfeld's and Voronoi's, in our DFT code", "nearest_atoms_of_the_replaced_atom_Å": {"As": [2.47, 2.47, 2.47, 2.47]}, "by_charge": {"+1": {"nearest_atoms_Å": {"As": [2.6, 2.6, 2.6, 2.6]}, "guest_off_its_site_Å": 0.02, "largest_move_of_a_host_atom_Å": 0.14, "the_cell's_moment_μB": 0, "highest_filled_orbital": {"eV": -0.59, "percent_on_the_guest": 1}, "lowest_empty_orbital": {"eV": 2.09, "percent_on_the_guest": 46}}, "0": {"nearest_atoms_Å": {"As": [2.61, 2.61, 2.61, 2.62]}, "guest_off_its_site_Å": 0.01, "largest_move_of_a_host_atom_Å": 0.16, "the_cell's_moment_μB": 1, "moment_on_the_guest_μB": 0.67, "highest_filled_orbital": {"eV": 1.47, "percent_on_the_guest": 58}, "lowest_empty_orbital": {"eV": 2.37, "percent_on_the_guest": 20}}}}, "DD-RSH-CAM": {"moments_and_shares": "Hirshfeld's and Voronoi's, in our DFT code", "nearest_atoms_of_the_replaced_atom_Å": {"As": [2.47, 2.47, 2.47, 2.47]}, "by_charge": {"+1": {"nearest_atoms_Å": {"As": [2.61, 2.61, 2.61, 2.61]}, "guest_off_its_site_Å": 0.02, "largest_move_of_a_host_atom_Å": 0.15, "the_cell's_moment_μB": 0, "highest_filled_orbital": {"eV": -0.59, "percent_on_the_guest": 2}, "lowest_empty_orbital": {"eV": 2.19, "percent_on_the_guest": 48}}, "0": {"nearest_atoms_Å": {"As": [2.61, 2.62, 2.62, 2.63]}, "guest_off_its_site_Å": 0.02, "largest_move_of_a_host_atom_Å": 0.17, "the_cell's_moment_μB": 1, "moment_on_the_guest_μB": 0.67, "highest_filled_orbital": {"eV": 1.43, "percent_on_the_guest": 58}, "lowest_empty_orbital": {"eV": 2.47, "percent_on_the_guest": 20}}}}}, "structure": {"host": {"relaxed_in": "r²SCAN", "relaxed_by": "our DFT code", "cell": {"a": 5.781}, "sites": [["In", "1a", 0, 0, 0], ["Al", "3c", 0, 0.5, 0.5], ["As", "4e", 0.2605, 0.2605, 0.2605]], "starting_structure": "an ordered model of a disordered alloy, made by putting other elements into a structure from the Materials Project or the Crystallography Open Database and relaxing it with the learned potential PET-OMat"}, "defect_in_r²SCAN": {"supercell_vectors_Å": [[-5.781, -5.781, 5.781], [-5.781, 5.781, 5.781], [-5.781, 0.0, -11.561]], "the_16_nearest_atoms_from_the_guest_by_charge_Å": {"+1": [["As", 1.6, 1.42, 1.42], ["As", 1.58, -1.44, -1.43], ["As", -1.58, -1.46, 1.42], ["As", -1.59, 1.42, -1.44], ["In", -0.01, 2.89, 2.9], ["In", 0.02, 2.89, -2.92], ["In", 0.05, -2.92, 2.9], ["In", -0.03, -2.91, -2.91], ["Al", -2.93, 0.0, 2.91], ["Al", -2.94, 2.91, 0.01], ["Al", 2.95, -0.04, 2.92], ["Al", 2.94, 0.0, -2.93], ["Al", 2.95, 2.92, -0.02], ["Al", -2.94, -0.04, -2.93], ["Al", -2.93, -2.95, -0.03], ["Al", 2.94, -2.94, 0.01]], "0": [["As", -1.6, -1.46, 1.42], ["As", 1.63, 1.45, 1.41], ["As", 1.61, -1.46, -1.44], ["As", -1.62, 1.46, -1.44], ["In", 0.04, -2.89, 2.87], ["In", 0.02, 2.9, 2.86], ["In", -0.02, -2.89, -2.9], ["In", 0.0, 2.9, -2.9], ["Al", -2.92, -0.01, 2.89], ["Al", 2.95, 0.0, 2.89], ["Al", 2.94, 0.0, -2.92], ["Al", -2.94, 0.0, -2.92], ["Al", -2.95, -2.93, 0.0], ["Al", 2.96, -2.93, -0.02], ["Al", -2.95, 2.94, -0.01], ["Al", 2.96, 2.94, -0.02]]}}}, "notes": {"on all the methods": ["Charges from +1 to −3 were calculated, in a supercell of 48 atoms whose images lie 10.0 Å apart. There, at one mean-value k-point, away from Γ, VASP relaxed 40 defect structures with PBEsol, and then, with r²SCAN, the best at each charge that the defect held. A relaxation stops, often at its first step in the second functional, once it is predicted to gain under 4 meV more in the first or 8 meV in the second (16 after its first step), and that gain is counted. One that runs out of steps may have up to 50 meV left. The size correction (after Kumagai and Oba) uses a static permittivity of 11.2. Of the structures in PBEsol, 12 began from random distortions, at charges of +1, 0 and −1. Where PBEsol left other forms near the best there, the lowest few were relaxed in r²SCAN too. Last, five in PBEsol began from the best structure of a nearby charge. That stage found no clearly lower state that is counted.", "Only the nearest neighbours are listed, so longer bonds may be left out.", "Every value leaves out spin–orbit coupling, which in r²SCAN narrows the host's gap by 0.10 eV (5%). It is strong in the 5d shell of Hf, so any level or spin that involves that shell is less sure.", "The host was relaxed with its symmetry kept. On a coarser k-mesh that both codes took, VASP's gap with the supercell's PAW files differs from our DFT code's in HSE06 by +0.001 eV (+0.0%), and in DD-RSH-CAM by +0.015 eV (+0.7%).", "DD-RSH-CAM's share of exact exchange comes from the electronic permittivity in r²SCAN, and wasn't made self-consistent. Fitted to the screening in the random-phase approximation on r²SCAN's bands, its inverse range is 1.19 Å⁻¹.", "The search can still miss a lower structure. In 91 settled defects of a random sample, twelve further random starting structures at each charge that they held lowered the least energy at some Fermi level by over 0.1 eV in 11, in r²SCAN's first supercell. The median of those falls was 0.4 eV (17% of the gap), and the largest 1.9 eV. Counting unstable charges too, 27 of 424 states fell by over 0.1 eV. This record's values include no such further random structures.", "To scale any error here, 0.1 eV is 4.6% of this crystal's gap in HSE06. The tests and other runs of ours that the methods' notes cite mostly used earlier builds of the programs."], "on r²SCAN": ["Aligned by the mean electrostatic potential, HSE06's valence-band top lies 0.21 eV below r²SCAN's, and its conduction-band bottom 0.07 eV above r²SCAN's, whose gap is 1.87 eV with the supercell's settings. Unless it is said below, a deep level stays put while those edges move, so its depth changes by that edge's shift.", "With r²SCAN, VASP also relaxed the states that are stable or nearly so in a larger supercell, of 96 atoms whose images lie 14.2 Å apart, and corrected them likewise. That changed their energies by −0.02 eV at +1, +0.01 eV at 0, −0.02 eV at 0 with the electron trapped and −0.07 eV at −1. The results include those changes, while the structures and the relaxation that follows a capture are the first cell's. Any other charge takes the change of the nearest one that was repeated without a trapped carrier. Counting from the valence-band top, the first cell alone gave (+1/0) at 1.60 eV.", "At the level (+1/0) the electron is localised on a single Hf (one with 4 As neighbours). Its energy is taken from the orbital that it fills, in the distorted cell with that orbital empty, since r²SCAN would spread it out, and moves with the conduction-band bottom from r²SCAN to HSE06. It isn't known whether the defect can turn negative, since no starting structure put a second electron into the first one's distortion.", "At a charge of +1, it has 4 As at 2.57 Å, where Al had 4 As at 2.47 Å. At a charge of 0 the defect has the localised electron. 78% of its orbital is on one Hf. The Hf's 4 bonds to As, of 2.57 Å, lengthen by 0.03 Å.", "These energies put the crystal 11 meV per atom above its competing phases of other formulas, which is within the functional's error, so it is taken as level with them, which narrows the chemical potentials' range or fixes them.", "At a charge of 0 the defect can capture a hole from the valence-band top, which frees 1.61 eV. The atoms then move, by 1.3 amu^½ Å in mass-weighted distance, and give 0.11 eV to phonons, so the emission peaks at 1.50 eV. Of that relaxation, 0.05 eV is the correction for the cell's size, mostly for the ions' polarisation beyond it. The motion and its forces are only those within the cell. They relax too little within the cell for the phonons' energy to be told from noise, but by a classical estimate the band is 0.18 eV wide at half its height at 300 K. As it came, that energy is 33 meV, for a Huang–Rhys factor of 3.3, which is only for information. The two states' parabolas cross 5.0 eV up, which is the classical barrier to capture without light. Any error in HSE06's gap passes into these energies. This isn't the light of a transition within Hf's own d or f shells, which wasn't calculated. With so little relaxation the barrier can't be told from noise either. In our tests of an earlier version of this method in GaN, emission peaks were 0.15 to 0.9 eV too low, or 4 to 26% of its gap.", "Where Hf has a partly filled d or f shell, its levels are less sure, since r²SCAN misplaces such a shell.", "With the Fermi level at the valence-band top, the formation energy is 9.98 eV at a charge of −3. By these runs that charge is never stable, and in a larger cell the defect may not keep it.", "The chemical potentials rest on energies at 0 K in r²SCAN, by our DFT code, of the elements, the host and any competing phases, each relaxed within its symmetry and searched for lower magnetic states in small cells. Those phases were picked from lists of known and predicted crystals by earlier calculations and learned potentials' estimates, so one may have been missed. Unmeasured cells that seem to be only the host with a little of the guest weren't counted.", "The formation energy depends only on the difference between the two chemical potentials, and other pairs may give the same."], "on HSE06": ["Our DFT code then relaxed the perfect cell and eight of the defect's structures in HSE06, on the same lattice. The perfect cell's atoms moved by up to 0.01 Å, which gained 0.00 eV, and the defect's structures were given the same moves beforehand. The valence-band top and the gap of 2.15 eV are HSE06's by our DFT code for the crystal's own cell, whose atoms were relaxed likewise, but on a k-mesh and with its symmetry kept. That hardly changed the gap.", "At each structure's end our DFT code searched for a lower electronic state, with the net spin free. The atoms were held in that search, so it can miss a state that is lower only once they have moved. For the states that count it found none more than 0.03 eV lower.", "With r²SCAN, VASP also relaxed the states that are stable or nearly so in a larger supercell, of 96 atoms whose images lie 14.2 Å apart, and corrected them likewise. That changed their energies by −0.02 eV at +1, −0.02 eV at 0 and −0.07 eV at −1. HSE06 wasn't run in that cell, and its energies at those charges are given the same changes. Any other charge takes the change of the nearest one that was repeated without a trapped carrier. Where its own electron is spread and not trapped, that state takes the change of the one without it.", "As the Fermi level rises through the gap, the defect's charge goes from +1 to 0. (+1/0) lies 1.64 eV above the valence-band top and 0.51 eV below the conduction-band bottom. No negative state was found to be stable in the gap (but no starting structure put a second electron into the first one's distortion).", "Counting from the valence-band top, the study from r²SCAN's energies, in the same gap, has (+1/0) at 1.61 eV. That study's energy at a charge of 0 isn't plain r²SCAN's, whose self-interaction tends to spread a carrier. The trapped electron's energy is taken from its orbital, as calculated in the same structure without that carrier.", "At a charge of +1, it has 4 As at 2.60 Å, where Al had 4 As at 2.47 Å. At a charge of 0, with one unpaired electron and 67% of the atoms' spin on one Hf, it has 4 As at 2.62 Å, where Al had 4 As at 2.47 Å.", "The defect's own relaxation in HSE06 gained 0.01 eV at +1, 0.01 eV at 0, 0.01 eV at −1, 0.03 eV at −2 and 0.01 eV at −3. With self-interaction taken out, the study in r²SCAN traps an electron 0.54 eV from the conduction-band bottom, at a charge of 0. Methods can differ by half an eV or more on such a carrier, even on one structure.", "At a charge of 0 the defect can capture a hole from the valence-band top, which frees 1.64 eV. The atoms then move, by 1.5 amu^½ Å in mass-weighted distance, and give 0.12 eV to phonons, so the emission peaks at 1.52 eV. Of that relaxation, 0.05 eV is the correction for the cell's size, mostly for the ions' polarisation beyond it. The motion and its forces are only those within the cell. They relax too little within the cell for the phonons' energy to be told from noise, but by a classical estimate the band is 0.19 eV wide at half its height at 300 K. As it came, that energy is 33 meV, for a Huang–Rhys factor of 3.6, which is only for information. The two states' parabolas cross 4.8 eV up, which is the classical barrier to capture without light. Any error in HSE06's gap passes into these energies. This isn't the light of a transition within Hf's own d or f shells, which wasn't calculated. With so little relaxation the barrier can't be told from noise either. This hybrid's light, as it's calculated here, wasn't checked against measurement.", "Where Hf has a partly filled d or f shell, its levels are less sure, since its starting structures and spins come from semilocal functionals, and a hybrid too can misplace such a shell."], "on DD-RSH-CAM": ["Our DFT code then relaxed the perfect cell and eight of the defect's structures in DD-RSH-CAM, on the same lattice. The perfect cell's atoms hardly moved. The valence-band top and the gap of 2.26 eV are DD-RSH-CAM's by our DFT code for the crystal's own cell, whose atoms were relaxed likewise, but on a k-mesh and with its symmetry kept. That hardly changed the gap. DD-RSH-CAM's share of exact exchange falls from 100% at short range to 11% at long range, which is the inverse of the crystal's electronic permittivity, and is half way between at 0.4 Å.", "At each structure's end our DFT code searched for a lower electronic state, with the net spin free. The atoms were held in that search, so it can miss a state that is lower only once they have moved. For the states that count it found none more than 0.03 eV lower.", "With r²SCAN, VASP also relaxed the states that are stable or nearly so in a larger supercell, of 96 atoms whose images lie 14.2 Å apart, and corrected them likewise. That changed their energies by −0.02 eV at +1, −0.02 eV at 0 and −0.07 eV at −1. DD-RSH-CAM wasn't run in that cell, and its energies at those charges are given the same changes. Any other charge takes the change of the nearest one that was repeated without a trapped carrier. Where its own electron is spread and not trapped, that state takes the change of the one without it.", "As the Fermi level rises through the gap, the defect's charge goes from +1 to 0. (+1/0) lies 1.68 eV above the valence-band top and 0.58 eV below the conduction-band bottom. No negative state was found to be stable in the gap (but no starting structure put a second electron into the first one's distortion).", "Counting from the valence-band top, the study from r²SCAN's energies, in HSE06's gap of 2.2 eV, has (+1/0) at 1.61 eV. That puts (+1/0) 0.54 eV below HSE06's conduction-band bottom. That study's energy at a charge of 0 isn't plain r²SCAN's, whose self-interaction tends to spread a carrier. The trapped electron's energy is taken from its orbital, as calculated in the same structure without that carrier.", "At a charge of +1, it has 4 As at 2.61 Å, where Al had 4 As at 2.47 Å. At a charge of 0, with one unpaired electron and 67% of the atoms' spin on one Hf, it has 4 As at 2.62 Å, where Al had 4 As at 2.47 Å.", "The defect's own relaxation in DD-RSH-CAM gained 0.01 eV at +1, 0.01 eV at 0, 0.01 eV at −1, 0.02 eV at −2 and 0.01 eV at −3. With self-interaction taken out, the study in r²SCAN traps an electron 0.54 eV from the conduction-band bottom, at a charge of 0. Methods can differ by half an eV or more on such a carrier, even on one structure.", "At a charge of 0 the defect can capture a hole from the valence-band top, which frees 1.68 eV. The atoms then move, by 1.5 amu^½ Å in mass-weighted distance, and give 0.12 eV to phonons, so the emission peaks at 1.56 eV. Of that relaxation, 0.05 eV is the correction for the cell's size, mostly for the ions' polarisation beyond it. The motion and its forces are only those within the cell. They relax too little within the cell for the phonons' energy to be told from noise, but by a classical estimate the band is 0.18 eV wide at half its height at 300 K. As it came, that energy is 33 meV, for a Huang–Rhys factor of 3.5, which is only for information. The two states' parabolas cross 5.2 eV up, which is the classical barrier to capture without light. Any error in DD-RSH-CAM's gap passes into these energies. This isn't the light of a transition within Hf's own d or f shells, which wasn't calculated. With so little relaxation the barrier can't be told from noise either. This hybrid's light, as it's calculated here, wasn't checked against measurement.", "Where Hf has a partly filled d or f shell, its levels are less sure, since its starting structures and spins come from semilocal functionals, and a hybrid too can misplace such a shell."]}, "run_times": ["HSE06 single point, with a search for lower states, in our DFT code, 2 runs (48 atoms): 54 to 124 s each on 8 vCPUs (AMD EPYC, Intel Xeon).", "HSE06 relaxation, with a search for lower states, in our DFT code, 9 runs (48 atoms): 80 to 2,139 s each on 8 vCPUs (AMD EPYC, Intel Xeon).", "HSE06 band edges of the host in our DFT code, 2 runs (8 atoms): 7 to 12 s each on 16 vCPUs (AMD EPYC).", "HSE06 relaxation of the host's own cell in our DFT code (8 atoms): 13 s on 8 vCPUs (AMD EPYC).", "DD-RSH-CAM single point, with a search for lower states, in our DFT code, 2 runs (48 atoms): 95 to 121 s each on 8 vCPUs (AMD EPYC, Intel Xeon).", "DD-RSH-CAM relaxation, with a search for lower states, in our DFT code, 9 runs (48 atoms): 56 to 3,217 s each on 8 vCPUs (AMD EPYC, Intel Xeon).", "DD-RSH-CAM band edges of the host in our DFT code, 2 runs (8 atoms): 8 to 15 s each on 16 vCPUs (AMD EPYC).", "DD-RSH-CAM relaxation of the host's own cell in our DFT code (8 atoms): 19 s on 8 vCPUs (AMD EPYC).", "HSE06 single point of a reference in our DFT code, 2 runs (1 to 2 atoms): 11 to 21 s each on 8 vCPUs (AMD EPYC).", "r²SCAN single point, with a search for lower states, in our DFT code, 3 runs (48 atoms): 37 to 49 s each on 8 vCPUs (AMD EPYC, Intel Xeon).", "r²SCAN single point of a reference in our DFT code, 2 runs (1 to 2 atoms): 2 to 5 s each on 8 vCPUs (AMD EPYC)."]}